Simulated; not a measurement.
{"title": "Diffusion of C through NiSi, as an interstitial", "series": ["C in silicides, between the sites", "Light impurities in NiSi, between the sites"], "method": "Plane-wave PAW DFT in VASP 6.6.1, in a neutral periodic cell of the ideal crystal, of fixed size, with no spin–orbit coupling. The supercells have no spin, though PBEsol tested the guest's main structures for a moment. The learned potentials PET-MAD-S 1.6 and PET-OMat-S 1.0 proposed structures and shaped the optimiser's steps, and give none of the values. r²SCAN relaxed them with quicker settings: a coarse 2×2×2 k-mesh, a smearing of 0.2 eV, a cutoff of 400 eV, and softer PAW datasets, some with fewer semicore shells. Those also gave the guest's force constants, by central differences with the host held still. Its final energies are single points at 500 eV, with the recommended or harder datasets, on a 5×5×5 mesh in the coarse mesh's density (Harris's energy), extrapolated from a smearing of 0.1 eV to none. For those each structure was given any symmetry that it had within 0.1 Å, and stretched to those datasets' lattice, which was relaxed at 800 eV. r²SCAN+rVV10, PBEsol and RPBE gave single points at those structures on the coarse mesh, stretched to each one's own lattice (for r²SCAN+rVV10 only to first order, by the pressure), and take r²SCAN's correction for the mesh and its force constants. Each relaxed its own gases and elements.", "search": "Between them the potentials found 29 forms and tried 135 paths. r²SCAN's runs on those that could matter numbered 59 for single points, 6 for relaxations and 6 for searches for saddles. Each new saddle that converged was followed down to its ends. Twenty random cases were searched again, harder and from another seed but with the same potentials. They gave no path that was over 0.02 eV (1%) lower. The guest may push out a host atom that stays near, but the crystal has no other defect. In a real film, grain boundaries are often much faster than the lattice.", "definitions": "A migration barrier is the highest saddle of the lowest path found on which the guest can travel without end in those directions, over its lowest form. Directions are on the conventional cell's three axes. The diffusivity is a lone interstitial's, from harmonic transition-state theory for each hop found, summed over the crystal's network of them. It counts only the guest's own vibrations, and leaves out the host's, tunnelling, recrossing, expansion, melting and changes of phase. The theory fails where a barrier is under a few kT, and an error of 0.1 eV is 0.75 decades at 400 °C. The activation energy and D₀ are those of the tangent to ln D against 1/kT. The permeability is the interstitials' steady flux times a film's thickness, with 1 bar of each named gas on one side and no guest on the other. It assumes a dilute solution, surfaces in equilibrium with the gases, and that no compound of the guest forms, so under a reactive gas it's only a coefficient, to be scaled down to the guest's real activity. A relaxation volume is the defect's swelling of the crystal at a fixed shape: the rise in the cell's pressure times its volume, over the bulk modulus for an even scaling of the perfect crystal. A free crystal's can differ much where the crystal is anisotropic or its atoms shift under pressure, and a small one even in sign. The strain energy is roughly what the even swelling would release, and hasn't been taken off.", "known_errors": "The main method was set against measurements of B, C, N or O in compounds: 1 of its activation energies was off by 8% (0.17 eV too high). That had too few cases for a verdict. Any other quantity here is unchecked. In tests, a still finer mesh moved barriers by up to 0.04 eV (3%) in eight cases, harder datasets at 600 eV by up to 0.01 eV (1%) in six, and a self-consistent density by as much in five. The fine mesh's own correction can be 0.2 eV (about 10%), so the path that the coarse one chose may not be quite the lowest. The cell's size wasn't tested. Relaxation volumes come from the coarse mesh, and were up to 12% off for five interstitials, and probably about 20% for copper's vacancy, though one doubtful test gave 50%. A hop that seemed to lie well under the highest had only one single point, which can miss its top.", "doubts": ["Some of these results are doubtful; see the notes after them."], "host": {"name": "NiSi", "structure": "MnP type", "space_group": "Pnma (62)", "r²SCAN lattice constants, Å": [5.109, 3.343, 5.572], "r²SCAN bulk modulus, under a uniform stretch with no relaxation, GPa": 191, "supercell": "96 sites, about 11 Å or more from their images", "formation energy, eV per atom": {"r²SCAN": -0.48, "r²SCAN+rVV10": -0.49, "PBEsol": -0.59, "RPBE": -0.47}, "r²SCAN mean Bader charges, e": {"Ni": -0.55, "Si": 0.55}}, "traps": "In r²SCAN, the Ni vacancy binds this guest by 1.88 eV. In r²SCAN, the Si vacancy binds this guest by 1.49 eV. Such traps lower the effective diffusivity, but not the steady permeation by interstitials.", "values": {"migration barrier along [1 0 0], eV": {"static": {"r²SCAN": 1.0, "r²SCAN+rVV10": 1.02, "PBEsol": 0.93, "RPBE": 0.87}, "with zero-point energies": {"r²SCAN": 0.97, "r²SCAN+rVV10": 0.99, "PBEsol": 0.9, "RPBE": 0.84}}, "migration barrier in all three dimensions, eV": {"static": {"r²SCAN": 1.15, "r²SCAN+rVV10": 1.13, "PBEsol": 0.93, "RPBE": 0.96}, "with zero-point energies": {"r²SCAN": 1.1, "r²SCAN+rVV10": 1.08, "PBEsol": 0.9, "RPBE": 0.92}}, "agreement": "r²SCAN, r²SCAN+rVV10, PBEsol and RPBE put the lowest static barrier from 0.87 to 1.02 eV, a spread of 15% of r²SCAN's value.", "diffusivity in the fastest direction": {"direction, in r²SCAN at 400 °C": "along [1 0 0]", "log₁₀ D, with D in m²/s": {"100 °C": {"r²SCAN": -19.6, "r²SCAN+rVV10": -19.7, "PBEsol": -18.6, "RPBE": -17.7}, "400 °C": {"r²SCAN": -13.7, "r²SCAN+rVV10": -13.8, "PBEsol": -13.1, "RPBE": -12.6}, "800 °C": {"r²SCAN": -11.0, "r²SCAN+rVV10": -11.0, "PBEsol": -10.6, "RPBE": -10.3}}, "activation energy at 400 °C, eV": {"r²SCAN": 0.97, "r²SCAN+rVV10": 0.98, "PBEsol": 0.9, "RPBE": 0.83}, "log₁₀ D₀ at 400 °C, with D₀ in m²/s": {"r²SCAN": -6.4, "r²SCAN+rVV10": -6.4, "PBEsol": -6.4, "RPBE": -6.4}}, "diffusivity in the slowest direction": {"direction, in r²SCAN at 400 °C": "along [0 1 0]", "log₁₀ D, with D in m²/s": {"100 °C": {"r²SCAN": -21.5, "r²SCAN+rVV10": -21.3, "PBEsol": -18.7, "RPBE": -19.0}, "400 °C": {"r²SCAN": -14.7, "r²SCAN+rVV10": -14.6, "PBEsol": -13.2, "RPBE": -13.3}, "800 °C": {"r²SCAN": -11.5, "r²SCAN+rVV10": -11.5, "PBEsol": -10.7, "RPBE": -10.6}}, "activation energy at 400 °C, eV": {"r²SCAN": 1.14, "r²SCAN+rVV10": 1.12, "PBEsol": 0.91, "RPBE": 0.96}, "log₁₀ D₀ at 400 °C, with D₀ in m²/s": {"r²SCAN": -6.1, "r²SCAN+rVV10": -6.2, "PBEsol": -6.4, "RPBE": -6.1}}, "log₁₀ of the permeability in the fastest direction, in atoms m⁻¹ s⁻¹": {"under CH₄ and H₂": {"100 °C": {"r²SCAN": -40.8, "r²SCAN+rVV10": -39.7, "PBEsol": -39.5, "RPBE": -38.3}, "400 °C": {"r²SCAN": -10.2, "r²SCAN+rVV10": -9.6, "PBEsol": -9.5, "RPBE": -8.9}, "800 °C": {"r²SCAN": 4.2, "r²SCAN+rVV10": 4.6, "PBEsol": 4.6, "RPBE": 5.0}}}}, "the lowest form, in r²SCAN": {"form": "The guest lies 1.54 Å from the nearest site, which is one of Ni.", "guest's nearest atoms' distances, Å": {"Si": [1.81, 1.9, 2.26], "Ni": [1.91, 1.94, 2.0]}, "guest's Bader charge, e": -2.0, "guest's Bader volume, Å³": 11.1, "quanta of the guest's vibrations, meV": [66, 80, 94], "relaxation volume, Å³": 8.7, "strain energy of the fixed cell, eV": 0.04, "atoms around the guest (x y z from it, Å)": "Si 1.80 0.16 -0.16; Si -0.95 0.13 1.63; Ni -0.08 0.42 -1.86; Ni 0.06 -1.84 0.61; Ni 0.00 1.95 0.44; Si -1.46 -1.39 -1.04; Si -1.73 1.93 -1.11; Ni -2.53 -1.54 1.12; Ni 2.62 -1.55 1.13; Si 0.93 -1.56 2.71; Ni -2.54 1.87 1.09; Si 0.90 1.89 2.62; Ni 2.59 1.88 1.10; Si 0.87 -1.44 -2.95; Ni 2.49 0.19 -2.36; Si -3.44 0.15 -0.16"}, "the highest saddle for travel along [1 0 0], in r²SCAN": {"on a hop in which": "the guest moves 1.68 Å and an atom of Ni moves 1.3 Å", "form": "The guest lies 1.24 Å from the nearest site, which is one of Ni.", "guest's nearest atoms' distances, Å": {"Ni": [1.81, 1.89], "Si": [1.83, 1.87, 2.24, 2.36]}, "guest's Bader charge, e": -2.0, "guest's Bader volume, Å³": 11.4, "quanta of the guest's vibrations across the path, meV": [79, 101], "relaxation volume, Å³": 10.4, "strain energy of the fixed cell, eV": 0.06, "atoms around the guest (x y z from it, Å)": "Ni -1.39 0.70 0.94; Si 0.12 0.31 -1.80; Si 0.52 -1.36 1.18; Ni 1.84 0.41 -0.07; Si -1.83 -1.19 -0.49; Si 0.56 1.91 1.25; Si -2.04 2.07 -0.64; Ni 1.56 -1.45 -2.18; Ni -0.99 -3.02 0.67; Ni -1.04 -1.36 -2.79; Ni -1.09 -1.33 2.82; Si 2.49 0.34 2.17; Ni 1.54 2.08 -2.15; Si -0.11 -3.03 -1.52; Ni 1.58 -3.04 -0.01"}, "the highest saddle for travel in all three dimensions, in r²SCAN": {"on a hop in which": "the guest moves 1.6 Å and an atom of Ni moves 1.24 Å", "form": "The guest lies 1.36 Å from the nearest site, which is one of Si.", "guest's nearest atoms' distances, Å": {"Si": [1.79, 1.89, 2.15], "Ni": [2.05, 2.08, 2.21]}, "guest's Bader charge, e": -2.09, "guest's Bader volume, Å³": 11.2, "quanta of the guest's vibrations across the path, meV": [56, 87], "relaxation volume, Å³": 7.1, "strain energy of the fixed cell, eV": 0.03, "atoms around the guest (x y z from it, Å)": "Si -0.33 1.50 0.91; Si 1.74 -0.48 -0.59; Ni 0.80 -0.49 1.82; Ni -1.74 -0.50 1.02; Si -0.18 -2.11 0.37; Ni 0.68 1.23 -1.71; Ni -1.80 1.20 -1.02; Si -0.93 -0.48 -2.38; Ni 0.72 -2.23 -1.80; Ni -1.90 -2.14 -1.10; Si 1.62 2.94 -0.44; Si -0.91 -0.42 3.30"}, "path": {"about": "These hops can be repeated without end, with any steps between forms that differ by under 0.35 Å, which are taken to have no barrier and aren't listed. Energies here are r²SCAN's with the quicker settings, which can be 0.1 eV or more off, over form A, which is the lowest. A form with no energy wasn't fully relaxed in DFT, and its shape may be a learned potential's. A is in none of these hops, so the barrier includes their forms' height over it, and reaching them from A may cost more.", "forms": {"A": {"energy, eV": 0.0, "form": "The guest lies 1.54 Å from the nearest site, which is one of Ni.", "guest's nearest atoms' distances, Å": {"Si": [1.81, 1.9, 2.26], "Ni": [1.91, 1.94, 2.0]}}, "B": {"energy, eV": 0.12, "form": "The guest lies 0.78 Å from the nearest site, which is one of Ni. Site with no atom of its own within 0.7 Å: Ni (0.8 Å from the guest). An atom of Ni (2.0 Å from the guest) lies off the sites, or shares one.", "guest's nearest atoms' distances, Å": {"Si": [1.92, 1.92, 2.13, 2.14], "Ni": [2.03, 2.05]}}, "C": {"energy, eV": 0.88, "form": "The guest lies 0.96 Å from the nearest site, which is one of Si. Site with no atom of its own within 0.7 Å: Si (1.0 Å from the guest). An atom of Si (1.8 Å from the guest) lies off the sites, or shares one.", "guest's nearest atoms' distances, Å": {"Si": [1.79, 1.93], "Ni": [2.02, 2.03, 2.24, 2.28]}}, "D": {"energy, eV": 0.76, "form": "The guest lies 1.32 Å from the nearest site, which is one of Ni.", "guest's nearest atoms' distances, Å": {"Ni": [1.83, 1.97], "Si": [1.83, 1.88, 1.97]}}}, "hops": [{"from": "B", "to": "C", "in which": "the guest moves 1.87 Å, an atom of Ni moves 1.24 Å and an atom of Si moves 1.05 Å", "top, eV": 0.88}, {"from": "C", "to": "D", "top, eV": null, "note": "No saddle was shown to join these forms. The path is a learned potential's or a straight one, which DFT checked only by single points."}, {"from": "D", "to": "B", "in which": "the guest moves 1.68 Å and an atom of Ni moves 1.3 Å", "top, eV": 1.0}]}, "notes_on_the_results": {"doubts": ["The barrier of a further direction rests on a hop that DFT checked only by single points, as no descent from a saddle confirmed it. Without that hop the quicker settings give 1.22 eV, in place of 1.12.", "The barrier rests on a hop that DFT checked only by single points, as no descent from a saddle confirmed it. Without that hop the quicker settings give 1.12 eV, in place of 1.00."]}, "run_times": ["a perfect crystal, relaxed in r²SCAN in VASP, 5 runs (1 to 8 atoms): 64 to 976 s each on 32 vCPUs (AMD EPYC, Intel Xeon).", "a perfect crystal, relaxed in PBEsol in VASP, 4 runs (1 to 8 atoms): 35 to 882 s each on 32 vCPUs (AMD EPYC, Intel Xeon).", "a perfect crystal, relaxed in RPBE in VASP, 4 runs (1 to 8 atoms): 33 to 1,000 s each on 32 vCPUs (AMD EPYC, Intel Xeon).", "a perfect crystal, relaxed in r²SCAN+rVV10 in VASP, 4 runs (1 to 8 atoms): 68 to 1,468 s each on 32 vCPUs (AMD EPYC, Intel Xeon).", "a reference gas, relaxed in r²SCAN in VASP, with its vibrations, 2 runs (2 to 5 atoms): 197 to 443 s each on 16 vCPUs (AMD EPYC).", "a reference gas, relaxed in PBEsol in VASP, with its vibrations, 2 runs (2 to 5 atoms): 195 to 223 s each on 16 vCPUs (AMD EPYC).", "a reference gas, relaxed in RPBE in VASP, with its vibrations, 2 runs (2 to 5 atoms): 90 to 269 s each on 16 vCPUs (AMD EPYC, Intel Xeon).", "a reference gas, relaxed in r²SCAN+rVV10 in VASP, with its vibrations, 2 runs (2 to 5 atoms): 550 to 2,214 s each on 16 vCPUs (AMD EPYC).", "single points in r²SCAN and r²SCAN+rVV10 in VASP, with Bader charges by critic2, and r²SCAN's levels on the fine mesh, 8 runs (96 to 97 atoms): 2,572 to 6,098 s each on 32 vCPUs (AMD EPYC, Intel Xeon).", "a PBEsol single point in VASP, on the coarse mesh, 8 runs (96 to 97 atoms): 385 to 732 s each on 16 vCPUs (AMD EPYC).", "a RPBE single point in VASP, on the coarse mesh, 8 runs (96 to 97 atoms): 470 to 772 s each on 16 vCPUs (AMD EPYC, Intel Xeon).", "a search for forms and paths with the learned potential PET-MAD-S 1.6, which only proposes structures (97 atoms): 1,319 s on 8 vCPUs (AMD EPYC).", "a search for forms and paths with the learned potential PET-OMat-S 1.0, which only proposes structures (97 atoms): 1,055 s on 8 vCPUs (AMD EPYC).", "the choice of the next runs, with any further paths from the learned potential PET-MAD-S 1.6, 12 runs: 2 to 5 s each on 4 vCPUs (AMD EPYC, Intel Xeon).", "a r²SCAN single point in VASP, to screen a proposed structure, 59 runs (97 atoms): 405 to 1,986 s each on 16 vCPUs (AMD EPYC, Intel Xeon).", "a r²SCAN relaxation in VASP, with the guest's force constants, 6 runs (97 atoms): 1,231 to 7,299 s each on 32 vCPUs (AMD EPYC, Intel Xeon).", "a r²SCAN search for a saddle in VASP, with the guest's force constants and a descent to its ends, 6 runs (97 atoms): 4,314 to 11,558 s each on 32 vCPUs (AMD EPYC).", "PBEsol single points in VASP, with and without spin, 2 runs (97 atoms): 1,098 to 1,144 s each on 16 vCPUs (AMD EPYC)."]}